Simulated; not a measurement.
{"formula": "La2CuAgAs2O2", "space_group": "P-4m2", "property": "plasma frequency and Fermi velocity", "method": {"name": "r²SCAN", "program": "The DFT code and BoltzTraP2 26.3.1", "known_error": "In our tests on 28 metals, its plasma frequencies missed the measured ones by 13% in the median and were mostly too high, most of all in the magnets Fe and FeSn, at 1.7 and 2.6 times the measured."}, "notes": ["BoltzTraP2 interpolated the bands from 135 irreducible k-points. The sums over the Fermi surface are at 300 K, without spin–orbit coupling. The plasma frequency is Drude's, unscreened. All electrons are taken to have one mean free path λ, which isn't calculated. Correlations that make electrons heavier are left out.", "The remaining notes are on the crystal's structure and ground state.", "r²SCAN binds monovalent Cu in oxides too weakly against divalent Cu and the metal, by about 0.1 eV for each Cu atom in our test against measurement. So it makes Cu₂O unstable against CuO and Cu, though the real one is stable."], "structure": {"cell": {"a": 4.149, "c": 8.79}, "sites": [["La", "2g", 0, 0.5, 0.3646], ["Cu", "1a", 0, 0, 0], ["Ag", "1b", 0.5, 0.5, 0], ["As", "2g", 0, 0.5, 0.8331], ["O", "1c", 0.5, 0.5, 0.5], ["O", "1d", 0, 0, 0.5]], "relaxed_in": "r²SCAN", "starting_structure": "a calculated one from the Open Quantum Materials Database"}, "values": {"plasma_frequency_eV": 2.97, "rms_fermi_velocity_1e5_m_per_s": 3.65, "resistivity_times_mean_free_path_1e-16_ohm_m2": 21.4, "lowest_plasma_frequency_eV": 1.1, "highest_plasma_frequency_eV": 3.55, "resistivity_times_mean_free_path_along_best_axis_1e-16_ohm_m2": 15.1, "resistivity_times_mean_free_path_along_worst_axis_1e-16_ohm_m2": 123}, "ground_state": {"method": "r²SCAN", "program": "dft", "energy_above_hull_meV_per_atom": 62, "magnetic_order": "none"}, "notes_on_the_results": {"notes": ["The plasma frequency is 3.55 eV in the ab plane and 1.10 along c, with a root mean square of 2.97. On their own k-mesh, these sums have 0.48 states per eV and atom at the Fermi level.", "The resistivity times λ is 15.1 × 10⁻¹⁶ Ω m² in the ab plane and 123 along c, with a harmonic mean of 21.4."]}, "run_times": {"this_property": ["r²SCAN single point with band energies, 2 runs (8 atoms, 294 k-points): 18 s (bands at 60 k-points) and 25 s (bands at 135 k-points) on 4 vCPUs (AMD EPYC).", "r²SCAN single point with band energies (8 atoms, 294 k-points, bands at 320 k-points): 34 s on 16 vCPUs (Intel Xeon).", "BoltzTraP2, band interpolation and Boltzmann transport, 2 runs (8 atoms, 4 bands): 2 s (60 irreducible k-points) and 2 s (135 irreducible k-points) on 4 vCPUs (AMD EPYC).", "Together these used 12 vCPU-minutes."]}}